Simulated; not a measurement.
{"formula": "NaLi2TiBr6", "space_group": "P1", "property": "electric field gradients and quadrupole couplings", "method": {"name": "r²SCAN+U+rVV10 (U = 1.4 eV on Ti)", "program": "dft", "known_error": "In our tests on 74 crystals, none a known magnet or with a U, 83 quadrupole couplings lay typically 10% from the measured ones, but small ones can be far off, and in four salts with nearly degenerate d orbitals Fe's Mössbauer splittings were mostly 1.6 to 3 times too large."}, "notes": ["The gradients are for atoms at rest. Vzz is the tensor's principal value of largest size. A coupling is the size of eQVzz/h, for the isotope's tabulated quadrupole moment Q (Stone, IAEA, INDC(NDS)-0833, 2021). A site's number counts its element's sites in the structure's order.", "The gradients are those of the magnetic state, whose order, uneven filling of the orbitals or slight distortion can give a site a gradient or an asymmetry that the structure's symmetry forbids. Where it makes a site's atoms differ, the largest is given. An NQR line leaves out the hyperfine field of that order, which would split it.", "The remaining notes are on the crystal's structure and ground state.", "In our tests on five chlorides and bromides, the gap in r²SCAN with a U was up to 1.5 eV too narrow.", "r²SCAN+U+rVV10 can choose the wrong magnetic order, or give one to a crystal that really has none.", "A U can give moments to a compound with one d electron that really has none, as it does the metal SrVO₃, and VO₂, whose ions really pair.", "With a U, an order of the d orbitals can distort a crystal far more than it really does."], "caution": "Some of these results are doubtful; see the notes after them.", "values": {"sites": {"Na": {"Vzz_1e21_V_per_m2": -0.09, "asymmetry": 0.57, "isotope": "23Na", "quadrupole_coupling_size_MHz": 0.227, "highest_NQR_line_MHz": 0.12}, "Li1": {"Vzz_1e21_V_per_m2": 0.012, "asymmetry": 0.77, "isotope": "7Li", "quadrupole_coupling_size_MHz": 0.012, "highest_NQR_line_MHz": 0.006}, "Li2": {"Vzz_1e21_V_per_m2": 0.014, "asymmetry": 0.19, "isotope": "7Li", "quadrupole_coupling_size_MHz": 0.013, "highest_NQR_line_MHz": 0.007}, "Ti": {"Vzz_1e21_V_per_m2": 8.64, "asymmetry": 0.08, "isotope": "49Ti", "quadrupole_coupling_size_MHz": 51.6, "highest_NQR_line_MHz": 11.1}, "Br1": {"Vzz_1e21_V_per_m2": 16.5, "asymmetry": 0.48, "Vzz_axis": "towards a neighbouring Ti", "isotope": "79Br", "quadrupole_coupling_size_MHz": 124, "highest_NQR_line_MHz": 64.1}, "Br2": {"Vzz_1e21_V_per_m2": 14.9, "asymmetry": 0.57, "Vzz_axis": "towards a neighbouring Ti", "isotope": "79Br", "quadrupole_coupling_size_MHz": 111, "highest_NQR_line_MHz": 58.6}, "Br3": {"Vzz_1e21_V_per_m2": 16.2, "asymmetry": 0.42, "Vzz_axis": "towards a neighbouring Ti", "isotope": "79Br", "quadrupole_coupling_size_MHz": 121, "highest_NQR_line_MHz": 62.2}, "Br4": {"Vzz_1e21_V_per_m2": 14.2, "asymmetry": 0.88, "Vzz_axis": "towards a neighbouring Ti", "isotope": "79Br", "quadrupole_coupling_size_MHz": 106, "highest_NQR_line_MHz": 59.4}, "Br5": {"Vzz_1e21_V_per_m2": 15.0, "asymmetry": 0.74, "Vzz_axis": "towards a neighbouring Ti", "isotope": "79Br", "quadrupole_coupling_size_MHz": 112, "highest_NQR_line_MHz": 61.0}, "Br6": {"Vzz_1e21_V_per_m2": 16.7, "asymmetry": 0.64, "Vzz_axis": "towards a neighbouring Ti", "isotope": "79Br", "quadrupole_coupling_size_MHz": 125, "highest_NQR_line_MHz": 66.5}}}, "structure": {"cell": {"a": 6.75, "b": 6.764, "c": 7.385, "alpha": 90.24, "beta": 117.11, "gamma": 119.59}, "sites": [["Na", "1a", 0, 0, 0], ["Li", "1a", 0.6059, 0.3013, 0.9105], ["Li", "1a", 0.6259, 0.8168, 0.4377], ["Ti", "1a", 0.9842, 0.4923, 0.4726], ["Br", "1a", 0.1258, 0.2427, 0.6976], ["Br", "1a", 0.1307, 0.4326, 0.2195], ["Br", "1a", 0.4598, 0.8889, 0.6972], ["Br", "1a", 0.5214, 0.0933, 0.2178], ["Br", "1a", 0.7908, 0.6993, 0.2188], ["Br", "1a", 0.8144, 0.5726, 0.6988]], "relaxed_in": "r²SCAN+U+rVV10 (U = 1.4 eV on Ti)", "starting_structure": "a calculated one from the Alexandria database"}, "ground_state": {"method": "r²SCAN+U+rVV10", "program": "dft", "energy_above_hull_meV_per_atom": 25, "magnetic_order": "ferromagnetic", "kind_of_order_is_decided_in_this_method": false}, "notes_on_the_results": {"notes": ["By Löwdin's projections, Br1's p orbital along the axis of Vzz holds 1.76 electrons, and the two across it 1.91 each on average; Br3's p orbital along the axis of Vzz holds 1.77 electrons, and the two across it 1.91 each on average; Br6's p orbital along the axis of Vzz holds 1.76 electrons, and the two across it 1.91 each on average. These counts move charge from anions to cations, so they compare only between sites with like neighbours, and to about 0.03 electron. In our tests an imbalance of under 0.2 electron followed the gradient poorly.", "Where the asymmetry is near 1, Vzz's sign and axis say little.", "The remaining notes are on the crystal's structure and ground state.", "The crystal's structure is within 0.1 Å of space group R3.", "The crystal's relaxation began in space group R3 with 10 atoms in the primitive cell, and didn't keep that symmetry.", "The magnetic order is undecided, since the lowest states are too close to rank with confidence.", "The gap depends on the order: in r²SCAN+U+rVV10 and on the same k-points, another state, with opposed spins and no net moment, has a gap that is 0.15 eV wider.", "The electrons with a U may settle in several states, and this is the lowest that a search found in this cell."]}, "run_times": {"this_property": ["r²SCAN+U+rVV10 single point with electric field gradients (10 atoms, 180 k-points, spin-polarised): 27 s on 16 vCPUs (AMD EPYC).", "r²SCAN+U+rVV10 single point (10 atoms, 180 k-points, spin-polarised): 69 s on 16 vCPUs (Intel Xeon).", "Together these used 26 vCPU-minutes."]}}